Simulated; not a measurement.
{"formula": "BAs", "crystal": "BAs", "space_group": "F-43m", "property": "how much a point defect lowers the lattice thermal conductivity", "of": {"defect": "Ga on B's site", "site": "4a (0, 0, 0)", "charge": 0, "unpaired_electrons": 0, "guest's_distance_from_that_site_in_r²SCAN_Å": 0.0, "masses_amu": {"Ga": 69.7, "B": 10.8}, "1e20_per_cm3_as_percent_of_the_atoms": 0.14}, "series": ["Defects on B's site in BAs, at a charge of 0, as scatterers of heat", "Ga on B's site in BAs, at each charge, as a scatterer of heat", "Ga on B's site in different crystals, at a charge of 0, as a scatterer of heat"], "method": {"programs": "VASP 6.6.1 for the forces, phono3py 4.13 for three-phonon scattering and the Boltzmann equation, FourPhonon 1.3 for four-phonon scattering, and our own scripts for the sum over the three lowest branches, isotope scattering (by Tamura's formula), relaxations, force constants and T-matrix", "steps": ["The defect's spin and starting structure were taken from a separate search of ours in VASP, among several structures. By that search's energies in r²SCAN, set against HSE06's band edges, this is its stable charge for Fermi levels from 0 to 1.83 eV above the valence-band top, in a gap of 1.83 eV.", "It was relaxed in r²SCAN in supercells of 64 and 216 sites, and from r²SCAN's structure in HSE06 and in PBEsol in 64, each at that method's own lattice constants. Since one k-point can distort a defect in the small supercell, r²SCAN relaxed it there with 4 symmetric ones, and the force that one alone then leaves was taken out of the other two methods' relaxations. Its distances and stretching constants are given for the large supercell in r²SCAN, and for the small one in the other two.", "In each of those, force constants were calculated for the guest and its first neighbours, and for any far-moved or spin-bearing atoms and their neighbours, by moves of ±0.02 Å, with symmetry used for equivalent atoms. In r²SCAN's small supercell that was done for the nearest 17 atoms, out to about the second neighbours, and every method takes the outer ones' part from there. HSE06 and PBEsol take the change from the small supercell to the large one from r²SCAN. Further out, to about 9 Å, the change in the force constants comes from the defect's strain and the pure crystal's third-order constants.", "Each phonon's rate of scattering is the T-matrix's, which holds to all orders for one defect in an endless crystal (after Mingo and others, 2010). It's averaged over the defect's orientations, multiplied by the concentration, and added to the phonon's other rates. A rate that is given for a frequency is a weighted mean over the phonons within about 12% of it, each scaled to it as the fourth power (or within about 20% and as the square, for the pure crystal's). So near a sharp resonance it can be far from the rate at that very frequency. Mass and bonds interfere, so their separate parts don't add up to the whole. A resonance here is a frequency at which one scattering channel's phase shift rises through an odd multiple of π/2, where that channel scatters as strongly as it can. It may be sharp or very broad, and is counted only if the shift goes on by at least 0.1π before it falls back. The shifts are found with the crystal's spectrum smoothed over about 0.2% of its highest frequency, so a resonance that needs a sharper feature of that spectrum, such as a flat band's edge, isn't counted. In 200 tests on coarser grids of frequencies and wavevectors, 96% gave the same result within 3%. In the others the lowest resonance moved by up to 60%, or was found on only one grid.", "The pure crystal was relaxed in each method, at 0 K and with no thermal expansion. HSE06's was relaxed in r²SCAN with the hybrid's change in the forces and stress added, as found in a supercell of 64 atoms.", "Its harmonic force constants come from moving each atom by ±0.02 Å, in r²SCAN in a supercell of 216 atoms. HSE06's and PBEsol's are those, plus the method's own difference from r²SCAN in 64 atoms. Each supercell has one k-point, away from Γ, and a cutoff of 420 eV. The dipoles' long-range part has VASP's Born charges in PBEsol, and the electronic permittivity in r²SCAN from our DFT code.", "Its third- and fourth-order constants were fitted to the forces in small, randomly shaken supercells, in r²SCAN and in PBEsol. HSE06 has no fit of its own. It takes r²SCAN's, with the third order multiplied by 1.04, the ratio of the two methods' cubic forces in one shaken supercell.", "The conductivity is the lattice's alone, with three-phonon, four-phonon and natural isotope scattering, and is a mean over directions unless one is named. Relaxation times were summed over a mesh of 29,791 wavevectors, except in the three lowest branches, which our own script summed over 6,000 distinct ones that crowd towards Γ. There the three- and four-phonon rates are interpolated, with the three-phonon ones near Γ calculated on meshes two and four times as fine. For longer waves than were calculated, both are taken to fall as the square of the frequency. What the full solution of the Boltzmann equation adds to the relaxation times' result was taken from a mesh of 9,261 wavevectors, and the tunnelling between branches was added."], "known_error": "This method missed our pass mark against measurements at 300 K. For 11 impurities that give few free carriers, r²SCAN's added thermal resistivity is typically off by a factor of 1.6, either way, where the mark was 1.5. The worst three are off by 2.5 to 3, and the conductivity itself typically by 22%. Of 21 pairs of their samples that differ clearly, 15 are in the right order. A twelfth impurity gave no result. The change in the force constants is cut off beyond the nearest atoms, in every method alike. Against r²SCAN's own forces for a frozen sound wave, on ten dopants, that put the bonds' part of the scattering off by about 10% in the middle of the acoustic band, and by a typical factor of 1.5 (2.7 at worst) at the lowest frequencies tested, either way. Against published calculations of 12 defects, r²SCAN's added resistivity is within 40% for nine. For three shallow dopants it's about two to four times smaller than theirs, which we haven't explained."}, "results": {"r²SCAN": {"mean_conductivity_at_300_K_W_per_m_K": {"pure": 1450, "1e17 per cm³": 1420, "1e18 per cm³": 1210, "1e19 per cm³": 586, "1e20 per cm³": 167, "1e21 per cm³": 55.4}, "defects_per_cm3_that_lower_it_by": {"a tenth": 5.5e+17, "half": 6.3e+18}, "with_1e20_defects_per_cm3": {"fall_at_300_K_percent": 88, "added_thermal_resistivity_at_300_K_m_K_per_kW": 5.3, "conductivity_at_300_K_with_part_of_the_scattering_W_per_m_K": {"the change of mass alone": 235, "the change of the bonds alone": 243}, "other_conductivities_W_per_m_K": {"at 200 K": {"pure": 2620, "with_defects": 222}, "at 400 K": {"pure": 882, "with_defects": 141}, "at 600 K": {"pure": 435, "with_defects": 110}, "with boundaries that limit free paths to 20 nm, at 300 K": {"pure": 24.7, "with_defects": 19.0}, "with boundaries that limit free paths to 100 nm, at 300 K": {"pure": 111, "with_defects": 52.3}, "with boundaries that limit free paths to 1000 nm, at 300 K": {"pure": 617, "with_defects": 107}}, "below_which_half_of_the_heat_is_carried_by_relaxation_times_at_300_K": {"frequency_THz": {"pure": 5.7}, "free_path_nm": {"pure": 870}}, "mean_scattering_rates_of_phonons_at_300_K_per_ns": {"1.5 THz": {"by_the_defects": 0.26, "by_their_mass_alone": 0.16, "by_their_bonds_alone": 0.075, "in_the_pure_crystal": 3.8}, "2 THz": {"by_the_defects": 1.0, "by_their_mass_alone": 0.58, "by_their_bonds_alone": 0.26, "in_the_pure_crystal": 7.9}, "3 THz": {"by_the_defects": 19, "by_their_mass_alone": 5.0, "by_their_bonds_alone": 1.9, "in_the_pure_crystal": 8.1}, "4 THz": {"by_the_defects": 130, "by_their_mass_alone": 37, "by_their_bonds_alone": 21, "in_the_pure_crystal": 4.7}, "6 THz": {"by_the_defects": 54, "by_their_mass_alone": 23, "by_their_bonds_alone": 46, "in_the_pure_crystal": 3.8}, "8 THz": {"by_the_defects": 28, "by_their_mass_alone": 14, "by_their_bonds_alone": 19, "in_the_pure_crystal": 9.2}}}, "lowest_resonance": {"frequency_THz": 3.8}, "the_guest's_neighbours": [{"to": "4 As", "distance_Å": 2.3, "stretching_constant_eV_per_Å2": 11.7}], "B's_neighbours_in_the_pure_crystal": [{"to": "4 As", "distance_Å": 2.07, "stretching_constant_eV_per_Å2": 8.2}], "principal_stiffnesses_against_moving_that_atom_alone_eV_per_Å2": {"Ga": [17.6, 17.6, 17.6], "B in the pure crystal": [16.8, 16.8, 16.8]}}, "HSE06": {"mean_conductivity_at_300_K_W_per_m_K": {"pure": 1620, "1e17 per cm³": 1580, "1e18 per cm³": 1330, "1e19 per cm³": 621, "1e20 per cm³": 174, "1e21 per cm³": 57.1}, "defects_per_cm3_that_lower_it_by": {"a tenth": 5e+17, "half": 5.6e+18}, "with_1e20_defects_per_cm3": {"fall_at_300_K_percent": 89, "added_thermal_resistivity_at_300_K_m_K_per_kW": 5.1, "conductivity_at_300_K_with_part_of_the_scattering_W_per_m_K": {"the change of mass alone": 253, "the change of the bonds alone": 250}, "other_conductivities_W_per_m_K": {"at 200 K": {"pure": 2810, "with_defects": 232}, "at 400 K": {"pure": 1010, "with_defects": 147}, "at 600 K": {"pure": 505, "with_defects": 116}, "with boundaries that limit free paths to 20 nm, at 300 K": {"pure": 25.3, "with_defects": 19.4}, "with boundaries that limit free paths to 100 nm, at 300 K": {"pure": 114, "with_defects": 53.4}, "with boundaries that limit free paths to 1000 nm, at 300 K": {"pure": 657, "with_defects": 110}}, "below_which_half_of_the_heat_is_carried_by_relaxation_times_at_300_K": {"frequency_THz": {"pure": 5.8}, "free_path_nm": {"pure": 960}}, "mean_scattering_rates_of_phonons_at_300_K_per_ns": {"1.5 THz": {"by_the_defects": 0.26, "by_their_mass_alone": 0.15, "by_their_bonds_alone": 0.083, "in_the_pure_crystal": 3.2}, "2 THz": {"by_the_defects": 1.0, "by_their_mass_alone": 0.55, "by_their_bonds_alone": 0.28, "in_the_pure_crystal": 6.8}, "3 THz": {"by_the_defects": 20, "by_their_mass_alone": 4.6, "by_their_bonds_alone": 2.1, "in_the_pure_crystal": 7.6}, "4 THz": {"by_the_defects": 130, "by_their_mass_alone": 35, "by_their_bonds_alone": 24, "in_the_pure_crystal": 4.7}, "6 THz": {"by_the_defects": 57, "by_their_mass_alone": 24, "by_their_bonds_alone": 50, "in_the_pure_crystal": 3.5}, "8 THz": {"by_the_defects": 29, "by_their_mass_alone": 13, "by_their_bonds_alone": 20, "in_the_pure_crystal": 8.4}}}, "lowest_resonance": {"frequency_THz": 3.8}, "the_guest's_neighbours": [{"to": "4 As", "distance_Å": 2.29, "stretching_constant_eV_per_Å2": 12.4}], "B's_neighbours_in_the_pure_crystal": [{"to": "4 As", "distance_Å": 2.06, "stretching_constant_eV_per_Å2": 8.9}], "principal_stiffnesses_against_moving_that_atom_alone_eV_per_Å2": {"Ga": [17.9, 17.9, 17.9], "B in the pure crystal": [17.8, 17.8, 17.8]}}, "PBEsol": {"mean_conductivity_at_300_K_W_per_m_K": {"pure": 1250, "1e17 per cm³": 1230, "1e18 per cm³": 1080, "1e19 per cm³": 562, "1e20 per cm³": 169, "1e21 per cm³": 55.7}, "defects_per_cm3_that_lower_it_by": {"a tenth": 6.9e+17, "half": 7.8e+18}, "with_1e20_defects_per_cm3": {"fall_at_300_K_percent": 86, "added_thermal_resistivity_at_300_K_m_K_per_kW": 5.1, "conductivity_at_300_K_with_part_of_the_scattering_W_per_m_K": {"the change of mass alone": 239, "the change of the bonds alone": 237}, "other_conductivities_W_per_m_K": {"at 200 K": {"pure": 2250, "with_defects": 226}, "at 400 K": {"pure": 770, "with_defects": 141}, "at 600 K": {"pure": 382, "with_defects": 108}, "with boundaries that limit free paths to 20 nm, at 300 K": {"pure": 24.3, "with_defects": 18.8}, "with boundaries that limit free paths to 100 nm, at 300 K": {"pure": 108, "with_defects": 51.8}, "with boundaries that limit free paths to 1000 nm, at 300 K": {"pure": 569, "with_defects": 107}}, "below_which_half_of_the_heat_is_carried_by_relaxation_times_at_300_K": {"frequency_THz": {"pure": 5.4}, "free_path_nm": {"pure": 840}}, "mean_scattering_rates_of_phonons_at_300_K_per_ns": {"1.5 THz": {"by_the_defects": 0.31, "by_their_mass_alone": 0.18, "by_their_bonds_alone": 0.095, "in_the_pure_crystal": 3.5}, "2 THz": {"by_the_defects": 1.3, "by_their_mass_alone": 0.66, "by_their_bonds_alone": 0.33, "in_the_pure_crystal": 7.3}, "3 THz": {"by_the_defects": 44, "by_their_mass_alone": 6.2, "by_their_bonds_alone": 2.8, "in_the_pure_crystal": 6.9}, "4 THz": {"by_the_defects": 91, "by_their_mass_alone": 41, "by_their_bonds_alone": 45, "in_the_pure_crystal": 4.9}, "6 THz": {"by_the_defects": 46, "by_their_mass_alone": 18, "by_their_bonds_alone": 37, "in_the_pure_crystal": 4.0}, "8 THz": {"by_the_defects": 23, "by_their_mass_alone": 11, "by_their_bonds_alone": 18, "in_the_pure_crystal": 11}}}, "lowest_resonance": {"frequency_THz": 3.5}, "the_guest's_neighbours": [{"to": "4 As", "distance_Å": 2.29, "stretching_constant_eV_per_Å2": 11.7}], "B's_neighbours_in_the_pure_crystal": [{"to": "4 As", "distance_Å": 2.07, "stretching_constant_eV_per_Å2": 8.4}], "principal_stiffnesses_against_moving_that_atom_alone_eV_per_Å2": {"Ga": [16.7, 16.7, 16.7], "B in the pure crystal": [16.6, 16.6, 16.6]}}}, "agreement": "At 300 K, 1e20 of these defects per cm³ lower the mean conductivity by 88% in r²SCAN, 89% in HSE06 and 86% in PBEsol. So the methods agree closely on the added resistivity, whose largest value is 1.03 times the smallest. Beside that of the B that it replaces, the guest's mean stiffness is 4% higher in r²SCAN, the same in HSE06 and 1% higher in PBEsol. In every method the changes of mass and of the bonds scatter about equally. The lowest resonance is at 3.8 THz in r²SCAN, 3.8 THz in HSE06 and 3.5 THz in PBEsol.", "structure": {"host": {"cell_in_Å": {"r²SCAN": {"a": 4.787}, "HSE06": {"a": 4.768}, "PBEsol": {"a": 4.778}}, "sites_in_r²SCAN": [["B", "4a", 0.0, 0.0, 0.0], ["As", "4c", 0.25, 0.25, 0.25]], "starting_structure": "a measured one from the Crystallography Open Database"}, "the_guest's_place_in_r²SCAN_as_fractions_of_the_cell": [0.0, 0.0, 0.0], "nearby_atoms_in_r²SCAN_in_Å_from_the_guest_with_x_along_a_and_y_in_the_plane_of_a_and_b": [["Ga", 0.0, 0.0, 0.0], ["As", 1.33, 1.33, 1.32], ["As", -1.33, -1.33, 1.33], ["As", -1.32, 1.33, -1.33], ["As", 1.33, -1.32, -1.33], ["B", -2.44, -2.44, 0.01], ["B", -0.01, -2.44, 2.44], ["B", -2.44, -0.01, 2.44], ["B", 2.44, 2.44, 0.01], ["B", -2.44, 0.01, -2.44], ["B", -0.01, 2.44, -2.44], ["B", 2.44, 0.01, 2.44], ["B", 2.44, -2.44, -0.01], ["B", 0.01, -2.44, -2.44], ["B", 2.44, -0.01, -2.44], ["B", -2.44, 2.44, -0.01], ["B", 0.01, 2.44, 2.44]]}, "notes": {"on all the methods": ["These values are for this defect alone, spread at random, with no clusters or precipitates. The higher concentrations may be far more than the crystal can dissolve.", "Spin–orbit coupling is left out.", "In r²SCAN, the added resistivity at 1e20 per cm³ changes by 3.6% without the finest mesh of wavevectors, by relaxation times, and by 0.21% if the second neighbours' own force constants come from the strain alone.", "The pure crystal's own force constants and scattering rates were calculated once beforehand, in 80 core-hours, which the runs below leave out."]}, "run_times": ["r²SCAN relaxation in VASP, 2 runs (64 to 216 atoms): 234 to 699 s each on 32 vCPUs (AMD EPYC).", "r²SCAN relaxation in VASP (64 atoms): 147 s on 16 vCPUs (Intel Xeon).", "r²SCAN force constants in VASP (64 atoms): 497 s on 16 vCPUs (AMD EPYC).", "the change in the force constants, and the supercell's stability, 4 runs: 2 to 3 s each on 4 vCPUs (AMD EPYC).", "r²SCAN force constants in VASP (216 atoms): 822 s on 32 vCPUs (Intel Xeon).", "the T-matrix, and the Boltzmann equation in phono3py, 3 runs: 345 to 382 s each on 16 vCPUs (AMD EPYC).", "the scattering's phase shifts, for any resonances, 3 runs: 79 to 90 s each on 16 vCPUs (AMD EPYC).", "HSE06 relaxation in VASP (64 atoms): 371 s on 16 vCPUs (AMD EPYC).", "HSE06 force constants in VASP (64 atoms): 1,125 s on 16 vCPUs (AMD EPYC).", "PBEsol relaxation in VASP (64 atoms): 29 s on 16 vCPUs (AMD EPYC).", "PBEsol force constants in VASP (64 atoms): 123 s on 16 vCPUs (Intel Xeon)."]}